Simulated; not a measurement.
{"title": "Neutral ligand's displacement, on β-Si₃N₄(0001) with 6.0 NH₂ and 6.0 NH per nm²: a surface N displaces CO from Cr(CO)₆", "sort": "neutral ligand's displacement", "process": "Steps of this sort occur in a precursor's half-cycle of atomic layer deposition. These molecules and this surface are one of many combinations that were calculated for comparison, and need not be a working process.", "equation": "Cr(CO)₆ → Cr(CO)₅* + CO", "notation": "A star marks what is bound to the surface. CO is carbonyl.", "surface": "β-Si₃N₄(0001) with 6.0 NH₂ and 6.0 NH per nm²", "molecules": ["Cr(CO)₆, hexacarbonylchromium", "CO, carbon monoxide"], "series": [{"series": "on several surfaces: a surface X displaces CO from Cr(CO)₆", "what_changes": "the surface", "here": "β-Si₃N₄(0001) with 6.0 NH₂ and 6.0 NH per nm²"}, {"series": "on β-Si₃N₄(0001) with 6.0 NH₂ and 6.0 NH per nm²: a surface N displaces CO from M(CO)₆", "what_changes": "the central atom M", "here": "Cr"}], "method": {"slab": "The slab was cut from the bulk crystal, with five atomic planes. Its lowest layers are held at the bulk's places, and their cut bonds are capped with H. Its top was annealed with the learned potential PET-MAD-S 1.6, and r²SCAN+rVV10 then chose among several forms. The cell has r²SCAN+rVV10's own lattice constants. The crystal's own narrow channels run straight through the slab, to its held back. For this record DFT relaxed all but the 60 held atoms of the slab's 159 (Si₄₅N₆₉H₄₅), in a periodic cell of 13.16 by 13.16 Å at 120° (1.50 nm²) that is 27.5 Å high.", "dft": "Plane-wave PAW DFT in our DFT code, with a cutoff of 540 eV (around which the plane waves fade out), the Γ point alone, Gaussian smearing of 0.01 eV and a dipole correction. Each gas is one molecule in a box, at the same cutoff. Structures were converged on r²SCAN+rVV10's own forces, to 0.03 eV/Å unless a doubt says otherwise, by our optimiser, in which a learned potential only chooses the next point. Each energy is then a single point with a search for lower electronic states, magnetic ones included. The values in HSE06-D3(BJ), rev-vdW-DF2, RPBE and ωB97M-V are such single points on r²SCAN+rVV10's structures, and not those methods' own minima or saddles. RPBE has no dispersion term, so can put a state that dispersion binds, as it does a large adsorbed molecule, far too high.", "search": "Paths were searched with the potential PET-MAD (PET-MAD-S 1.6, learned from r²SCAN without spin), with D3(BJ) added. From 12 choices of reacting atoms it relaxed 224 poses with the bonds half made, tried to climb from 38 of them to saddles, and drove the bonds from 20 other starts, and found 11 paths, repeats included. The choices were of these sorts: at an NH₂ bonded to one Si; at an N atom bonded to three Si; at an NH bonded to two Si. A second learned potential made 160 further searches for saddles and relaxed 200 poses of the adsorbed gas. 4 of the lowest paths were then tried in DFT. The record gives one that runs downhill from the gas if there is one, and otherwise the lowest, preferring those without side reactions. Each saddle has a negative curvature in DFT, and was followed down on both sides. A lower path, or another reaction altogether, may exist. Any barrier between the gas and the path's start wasn't searched for in DFT.", "zero_point_terms": "They are harmonic, from the vibrations of 17 atoms at and around the reacting bonds, with all the others held. Each is for r²SCAN+rVV10's own states, and needn't suit a method whose value is between others.", "warnings": "The optimiser's points go through the program's interface for dynamics, which can warn of a trajectory's energy whenever the search jumps to an unrelated structure. A real change of electronic state at a given structure shows against its single point, and is then listed as a doubt."}, "known_errors": ["This sort of step hasn't been checked against measurements. Where 17 of our saddles' energies from the gas were set against experiments, mostly for small molecules on silicon and metals, r²SCAN+rVV10 was off by 0.38 eV on average (70% of their mean size), and too low in 16. On the same structures the error was 0.30 eV (55%) in rev-vdW-DF2, 0.28 eV (51%) in RPBE.", "In 97 random steps of this kind, searched with one potential, a second search with twice the tries found a path more than 0.1 eV lower, or one with no barrier, in 16, where barriers averaged 0.9 eV. Three slower ones hadn't ended, and neither search can find a mechanism that wasn't among its routes.", "On our structures, mostly of non-metals, VASP's single points repeated 133 of r²SCAN+rVV10's barriers to 0.008 eV on average (1% of their mean size), and 159 reaction energies to 0.012 eV (1%). A finer k-mesh moved such values by under 0.01 eV on average (under 1%), and by 0.17 eV at most.", "Energies are electronic ones, extrapolated to no smearing, with no zero-point, thermal or entropy terms and no spin–orbit coupling. They hold for this slab and coverage, and the slab's size wasn't varied for this case."], "reacting_bonds": {"site_and_mechanism": "at an NH₂ bonded to one Si", "bonds_to_form": ["Cr160–N134"], "bonds_to_break": ["Cr160–C163"]}, "outcome": "One saddle was found on the path.", "values": [{"quantity": "barrier", "definition": "The energy of the saddle less that of the adsorbed complex. The path itself starts 0.11 eV above the latter, and no barrier between those two was calculated.", "eV": {"r²SCAN+rVV10": 1.58, "HSE06-D3(BJ)": 1.57, "rev-vdW-DF2": 1.57, "RPBE": 1.76, "ωB97M-V": 1.51}, "agreement": "The slab's 4 methods with dispersion span 0.07 eV, or 4% of r²SCAN+rVV10's value.", "zero_point_term_to_add_eV": {"r²SCAN+rVV10": -0.05}}, {"quantity": "saddle's energy from the gas", "definition": "The energy of the saddle less that of the reactants apart. It's negative where the saddle lies below the gas's level.", "eV": {"r²SCAN+rVV10": 1.15, "HSE06-D3(BJ)": 1.09, "rev-vdW-DF2": 1.24, "RPBE": 2.03, "ωB97M-V": 1.05}, "agreement": "The slab's 4 methods with dispersion agree on the sign, and span 0.19 eV, or 17% of r²SCAN+rVV10's value. RPBE, without dispersion, has the same sign as r²SCAN+rVV10.", "zero_point_term_to_add_eV": {"r²SCAN+rVV10": -0.04}}, {"quantity": "reverse barrier", "definition": "The energy of the saddle less that of the path's end.", "eV": {"r²SCAN+rVV10": 0.95, "HSE06-D3(BJ)": 0.97, "rev-vdW-DF2": 0.87, "RPBE": 0.44, "ωB97M-V": 0.92}, "agreement": "The slab's 4 methods with dispersion span 0.10 eV, or 11% of r²SCAN+rVV10's value.", "zero_point_term_to_add_eV": {"r²SCAN+rVV10": -0.04}}, {"quantity": "largest rise", "definition": "Each method's own largest rise from one state to a later one, between the reactants and the products, among the states that it calculated. In r²SCAN+rVV10 it's from the adsorbed complex to the saddle.", "eV": {"r²SCAN+rVV10": 1.58, "HSE06-D3(BJ)": 1.57, "rev-vdW-DF2": 1.57, "RPBE": 2.03, "ωB97M-V": 1.51}, "agreement": "The slab's 4 methods with dispersion span 0.07 eV, or 4% of r²SCAN+rVV10's value.", "zero_point_term_to_add_eV": {"r²SCAN+rVV10": -0.05}}, {"quantity": "adsorption energy", "definition": "The energy of the adsorbed complex less that of the reactants apart. It's negative where the gas binds, before it reacts. Only places near the reacting sites were searched.", "eV": {"r²SCAN+rVV10": -0.43, "HSE06-D3(BJ)": -0.48, "rev-vdW-DF2": -0.33, "RPBE": 0.27, "ωB97M-V": -0.45}, "agreement": "The slab's 4 methods with dispersion agree on the sign, and span 0.15 eV, or 35% of r²SCAN+rVV10's value. RPBE, without dispersion, has the opposite sign to r²SCAN+rVV10.", "zero_point_term_to_add_eV": {"r²SCAN+rVV10": 0.01}}, {"quantity": "reaction energy", "definition": "The energy of the products apart less that of the reactants apart. It's negative where the step releases energy. The surface after was relaxed from this path's end, and may not be in its lowest form.", "eV": {"r²SCAN+rVV10": 0.31, "HSE06-D3(BJ)": 0.19, "rev-vdW-DF2": 0.4, "RPBE": 1.16, "ωB97M-V": 0.21}, "agreement": "The slab's 4 methods with dispersion agree on the sign, and span 0.21 eV, or 68% of r²SCAN+rVV10's value. RPBE, without dispersion, has the same sign as r²SCAN+rVV10.", "zero_point_term_to_add_eV": {"r²SCAN+rVV10": -0.03}}, {"quantity": "reaction energy before anything leaves", "definition": "The energy of the path's end less that of the reactants apart.", "eV": {"r²SCAN+rVV10": 0.2, "HSE06-D3(BJ)": 0.12, "rev-vdW-DF2": 0.36, "RPBE": 1.59, "ωB97M-V": 0.13}, "agreement": "The slab's 4 methods with dispersion agree on the sign, and span 0.24 eV, or 120% of r²SCAN+rVV10's value. RPBE, without dispersion, has the same sign as r²SCAN+rVV10.", "zero_point_term_to_add_eV": {"r²SCAN+rVV10": 0.01}}, {"quantity": "desorption energy of what leaves", "definition": "The energy of the products apart less that of the path's end. It includes the surface's relaxation afterwards, and no barrier to it was searched for.", "eV": {"r²SCAN+rVV10": 0.11, "HSE06-D3(BJ)": 0.07, "rev-vdW-DF2": 0.04, "RPBE": -0.43, "ωB97M-V": 0.08}, "agreement": "The slab's 4 methods with dispersion agree on the sign, and span 0.07 eV, or 64% of r²SCAN+rVV10's value. RPBE, without dispersion, has the opposite sign to r²SCAN+rVV10.", "zero_point_term_to_add_eV": {"r²SCAN+rVV10": -0.04}}], "rate_constants": {"about": "log₁₀ of rates in s⁻¹ over one saddle at one site, by harmonic transition-state theory. Each takes its method's energies, and r²SCAN+rVV10's quantum vibrations of the atoms that the zero-point terms cover, with those under 50 cm⁻¹ raised to that. The spread is that of the methods with dispersion. It isn't the whole error, since tunnelling, other paths, anharmonic motion and the other atoms' entropy are left out. None is given where a barrier is too low for the theory, or from a molecule that the method binds by under 3kT. They haven't been checked against measurements, and aren't rates of growth or etching.", "tables": [{"of": "From the gas over the saddle. It's for a free site and an ideal gas at 1 Torr, and holds while adsorbed molecules mostly desorb again. None is given where they would mostly fill the site.", "rates": [{"celsius": 100, "log10_per_second": {"r²SCAN+rVV10": -14.4, "HSE06-D3(BJ)": -13.7, "rev-vdW-DF2": -15.7, "RPBE": -26.3, "ωB97M-V": -13.2}, "spread_in_decades": 2.5}, {"celsius": 200, "log10_per_second": {"r²SCAN+rVV10": -11.0, "HSE06-D3(BJ)": -10.5, "rev-vdW-DF2": -12.0, "RPBE": -20.4, "ωB97M-V": -10.1}, "spread_in_decades": 1.9}, {"celsius": 300, "log10_per_second": {"r²SCAN+rVV10": -8.8, "HSE06-D3(BJ)": -8.3, "rev-vdW-DF2": -9.6, "RPBE": -16.5, "ωB97M-V": -8.0}, "spread_in_decades": 1.6}, {"celsius": 400, "log10_per_second": {"r²SCAN+rVV10": -7.2, "HSE06-D3(BJ)": -6.8, "rev-vdW-DF2": -7.8, "RPBE": -13.8, "ωB97M-V": -6.5}, "spread_in_decades": 1.3}]}, {"of": "From the adsorbed complex over the saddle. The molecule can desorb instead, so this doesn't rank gases by how readily they react.", "rates": [{"celsius": 100, "log10_per_second": {"r²SCAN+rVV10": -8.1, "HSE06-D3(BJ)": -7.9, "rev-vdW-DF2": -7.9, "RPBE": null, "ωB97M-V": -7.1}, "spread_in_decades": 1.0}, {"celsius": 200, "log10_per_second": {"r²SCAN+rVV10": -3.6, "HSE06-D3(BJ)": -3.5, "rev-vdW-DF2": -3.5, "RPBE": null, "ωB97M-V": -2.9}, "spread_in_decades": 0.7}, {"celsius": 300, "log10_per_second": {"r²SCAN+rVV10": -0.7, "HSE06-D3(BJ)": -0.7, "rev-vdW-DF2": -0.6, "RPBE": null, "ωB97M-V": -0.1}, "spread_in_decades": 0.6}, {"celsius": 400, "log10_per_second": {"r²SCAN+rVV10": 1.3, "HSE06-D3(BJ)": 1.4, "rev-vdW-DF2": 1.4, "RPBE": null, "ωB97M-V": 1.8}, "spread_in_decades": 0.5}]}]}, "notes": ["A separate search over sites and conformers found no product of this equation alone that lies more than 0.05 eV below this path's."], "states": {"about": "All of these are r²SCAN+rVV10's, unless a key names another method. An atom's number is its place in the cell, and a bonded neighbour is any atom within about 1.3 times the sum of the covalent radii, which at a saddle can be a mere contact. Energies count from the surface before the step, with any arriving gas far away. An imaginary wavenumber is from DFT's curvature along a direction that the optimiser's model gave, so its size is a lower limit. Stiff vibrations are the harmonic ones above 1300 cm⁻¹, of the atoms around the reacting bonds alone. A slab's gap and edges are those of the whole thin slab at its k-points, surface states and underside included, so they aren't the material's own. Where a molecule has no bound empty level, its LUMO is a state of its box. The dipole is the whole cell's, and is positive where its positive end is on top.", "in_order": [{"state": "the surface before the step", "is": "a minimum", "stiff_vibrations_per_cm": [1534, 3525, 3625], "bonded_neighbours_Å": {"N134": "H140 1.01, H137 1.01, Si86 1.73"}, "bader_charges_e": {"N134": -1.57}, "gap_eV": {"r²SCAN+rVV10": 3.73, "HSE06-D3(BJ)": 4.21}, "band_edges_from_the_vacuum_eV": {"r²SCAN+rVV10": {"highest_filled": -4.25, "lowest_empty": -0.52}, "HSE06-D3(BJ)": {"highest_filled": -4.84, "lowest_empty": -0.63}}, "dipole_e_Å": 0.76}, {"state": "the arriving gas", "is": "a molecule of CrC₆O₆", "lengths_Å": {"Cr160–C163": 1.89}, "stiff_vibrations_per_cm": [2047, 2047, 2047, 2071, 2071, 2164], "bonded_neighbours_Å": {"Cr160": "C167 1.89, C171 1.89, C165 1.89, C163 1.89, C161 1.89, C169 1.90", "C163": "O164 1.14, Cr160 1.89"}, "bader_charges_e": {"Cr160": 1.27, "C163": 0.97}, "homo_lumo_gap_eV": {"r²SCAN+rVV10": 4.34, "HSE06-D3(BJ)": 5.24}}, {"state": "the adsorbed complex", "is": "a minimum off the path, the lowest that was found with the gas whole, which may lie at another site", "energy_eV": -0.43, "lengths_Å": {"Cr160–C163": 1.89, "O172–H154": 2.52, "O168–H147": 2.52}, "bonded_neighbours_Å": {"H147": "N143 1.01", "H154": "N151 1.01", "Cr160": "C169 1.89, C165 1.89, C171 1.89, C163 1.89, C161 1.89, C167 1.89", "C163": "O164 1.14, Cr160 1.89", "O168": "C167 1.14", "O172": "C171 1.14"}, "bader_charges_e": {"H147": 0.37, "H154": 0.37, "Cr160": 1.27, "C163": 0.97, "O168": -1.19, "O172": -1.19, "sum over the atoms from the gas": -0.03}, "gap_eV": {"r²SCAN+rVV10": 2.08, "HSE06-D3(BJ)": 3.12}, "dipole_e_Å": 0.67}, {"state": "the path's start", "is": "a minimum", "energy_eV": -0.32, "lengths_Å": {"Cr160–N134": 3.98, "Cr160–C163": 1.9}}, {"state": "the saddle", "is": "a saddle", "energy_eV": 1.15, "lengths_Å": {"Cr160–N134": 3.05, "Cr160–C163": 2.81}, "angles_deg": {"C163–Cr160–N134": 65}, "imaginary_wavenumber_per_cm": 133, "bonded_neighbours_Å": {"N134": "H137 1.01, H140 1.02, Si86 1.75", "Cr160": "C171 1.82, C165 1.89, C169 1.89, C161 1.89, C167 1.90", "C163": "O164 1.13"}, "bader_charges_e": {"N134": -1.54, "Cr160": 1.27, "C163": 1.14}, "gap_eV": {"r²SCAN+rVV10": 1.35, "HSE06-D3(BJ)": 2.39}, "dipole_e_Å": -0.02}, {"state": "the path's end", "is": "a minimum", "energy_eV": 0.2, "lengths_Å": {"Cr160–N134": 2.26, "Cr160–C163": 3.85}, "bonded_neighbours_Å": {"N134": "H137 1.02, H140 1.03, Si86 1.78, Cr160 2.26", "Cr160": "C171 1.83, C165 1.88, C169 1.88, C167 1.89, C161 1.89, N134 2.26", "C163": "O164 1.13"}, "bader_charges_e": {"N134": -1.53, "Cr160": 1.3, "C163": 1.18}, "gap_eV": {"r²SCAN+rVV10": 2.69, "HSE06-D3(BJ)": 3.74}, "dipole_e_Å": -0.29}, {"state": "the surface after the step", "is": "a minimum", "lengths_Å": {"Cr160–N134": 2.23}, "stiff_vibrations_per_cm": [1609, 1963, 1985, 1993, 2013, 2105, 3322, 3486], "bonded_neighbours_Å": {"N134": "H137 1.02, H140 1.03, Si86 1.77, Cr160 2.23", "Cr160": "C171 1.83, C161 1.88, C165 1.89, C167 1.89, C169 1.89, N134 2.23"}, "bader_charges_e": {"N134": -1.52, "Cr160": 1.3}, "gap_eV": {"r²SCAN+rVV10": 2.79, "HSE06-D3(BJ)": 3.83}, "band_edges_from_the_vacuum_eV": {"r²SCAN+rVV10": {"highest_filled": -5.5, "lowest_empty": -2.71}, "HSE06-D3(BJ)": {"highest_filled": -6.08, "lowest_empty": -2.24}}, "dipole_e_Å": -0.28}, {"state": "the leaving gas", "is": "a molecule of CO", "stiff_vibrations_per_cm": [2195], "bonded_neighbours_Å": {"C163": "O164 1.13"}, "bader_charges_e": {"C163": 1.21}, "homo_lumo_gap_eV": {"r²SCAN+rVV10": 7.82, "HSE06-D3(BJ)": 9.19}}]}, "structures": {"about": "Positions in Å of the reacting groups and the atoms that hold them, with the vacuum along +z. The slab is periodic in its plane, so two bonded atoms may be printed a cell apart. The minima and saddles are r²SCAN+rVV10's.", "the path's start": "Si86 1.53 9.81 13.03; N134 1.91 9.00 14.50; H137 2.74 9.31 14.99; H140 1.89 7.99 14.45; Cr160 2.04 8.60 18.46; C161 3.41 9.23 19.60; O162 4.24 9.62 20.29; C163 3.35 7.93 17.27; O164 4.16 7.54 16.56; C165 0.64 7.95 17.35; O166 -0.22 7.52 16.74; C167 2.03 10.26 17.55; O168 2.05 11.27 17.02; C169 2.06 6.94 19.37; O170 2.06 5.93 19.91; C171 0.74 9.26 19.67; O172 -0.05 9.66 20.40", "the saddle": "Si86 1.53 9.82 13.03; N134 1.94 8.94 14.49; H137 2.91 9.04 14.76; H140 1.78 7.95 14.34; Cr160 1.97 8.20 17.45; C161 3.52 8.75 18.38; O162 4.39 9.08 19.04; C163 4.32 7.56 16.05; O164 5.25 7.07 16.47; C165 0.26 7.67 16.84; O166 -0.82 7.33 16.65; C167 1.49 10.02 17.17; O168 1.20 11.12 17.06; C169 2.38 6.37 17.60; O170 2.57 5.24 17.70; C171 1.21 8.18 19.10; O172 0.73 8.17 20.15", "the path's end": "Si86 1.50 9.82 13.03; N134 1.81 8.83 14.47; H137 2.82 8.74 14.63; H140 1.55 7.89 14.18; Cr160 1.14 8.86 16.63; C161 2.59 10.04 16.93; O162 3.46 10.75 17.18; C163 4.73 7.74 15.82; O164 5.37 7.26 16.62; C165 -0.31 7.68 16.52; O166 -1.19 6.94 16.65; C167 -0.14 10.25 16.57; O168 -1.00 11.00 16.72; C169 2.08 7.25 16.91; O170 2.49 6.20 17.16; C171 0.85 8.88 18.43; O172 0.68 8.90 19.57"}, "run_times": ["search for the step's paths with the learned potential PET-MAD and D3(BJ) (172 atoms): 10,087 s on 16 vCPUs (Intel Xeon).", "first guesses at the step's saddles with the learned potential PET-MAD and D3(BJ) (172 atoms): 805 s on 16 vCPUs (AMD EPYC).", "searches for saddles and their ends with a learned potential, and not DFT, 3 runs (172 atoms): 64 to 318 s each on one shared H100.", "turning groups about their bonds, with no energies: 5 s on 4 vCPUs (AMD EPYC).", "relaxations with a learned potential, and not DFT, 2 runs (170 to 172 atoms): 34 to 80 s each on one shared H100.", "checks of the proposed structures with the learned potential PET-MAD and D3(BJ), 2 runs (172 atoms): 57 to 220 s each on 8 vCPUs (AMD EPYC).", "r²SCAN+rVV10 relaxation in our DFT code, with the learned potential PET-MAD choosing the steps, 9 runs (159 to 172 atoms): 39 to 427 s each on 16 vCPUs (AMD EPYC, Intel Xeon).", "r²SCAN+rVV10 single point in our DFT code, with a search for lower electronic states, 12 runs (159 to 172 atoms): 52 to 354 s each on 16 vCPUs (AMD EPYC, AMD EPYC 9755, Intel Xeon, Intel Xeon 6975P-C).", "r²SCAN+rVV10 relaxation of a molecule in our DFT code, with the learned potential PET-MAD choosing the steps, 2 runs (2 to 13 atoms): 22 to 69 s each on 8 vCPUs (Intel Xeon).", "r²SCAN+rVV10 single point of a molecule in our DFT code, with a search for lower electronic states, 2 runs (2 to 13 atoms): 26 to 111 s each on 8 vCPUs (AMD EPYC 9755, Intel Xeon).", "r²SCAN+rVV10 search for saddles and their ends in our DFT code, with the learned potential PET-MAD choosing the steps (172 atoms): 1,460 s on 16 vCPUs (AMD EPYC).", "search for the lowest product with the learned potential PET-MAD and D3(BJ) (172 atoms): 835 s on 16 vCPUs (AMD EPYC).", "rev-vdW-DF2 single point of a molecule in our DFT code, with a search for lower electronic states, 2 runs (2 to 13 atoms): 23 to 26 s each on 8 vCPUs (AMD EPYC, Intel Xeon).", "RPBE single point of a molecule in our DFT code, with a search for lower electronic states, 2 runs (2 to 13 atoms): 12 to 16 s each on 8 vCPUs (AMD EPYC, Intel Xeon).", "HSE06-D3(BJ) single point of a molecule in our DFT code, with a search for lower electronic states (13 atoms): 12 s on one H100.", "ωB97M-V single point of a molecule in our DFT code, with a search for lower electronic states (13 atoms): 30 s on one H100.", "HSE06-D3(BJ) single point of a molecule in our DFT code, with a search for lower electronic states (2 atoms): 25 s on 8 vCPUs (Intel Xeon).", "ωB97M-V single point of a molecule in our DFT code, with a search for lower electronic states (2 atoms): 66 s on 8 vCPUs (Intel Xeon).", "rev-vdW-DF2 single point in our DFT code, with a search for lower electronic states (159 atoms): 59 s on 16 vCPUs (AMD EPYC).", "RPBE single point in our DFT code, with a search for lower electronic states (159 atoms): 32 s on 16 vCPUs (AMD EPYC).", "HSE06-D3(BJ) single point in our DFT code, with a search for lower electronic states (159 atoms): 16 s on one H200.", "ωB97M-V single point in our DFT code, with a search for lower electronic states (159 atoms): 24 s on one H200.", "rev-vdW-DF2 single points on 4 structures in our DFT code, with a search for lower electronic states (172 atoms): 165 s on 16 vCPUs (AMD EPYC).", "RPBE single points on 4 structures in our DFT code, with a search for lower electronic states (172 atoms): 190 s on 16 vCPUs (Intel Xeon).", "HSE06-D3(BJ) single points on 4 structures in our DFT code, with a search for lower electronic states (172 atoms): 65 s on one H100.", "ωB97M-V single points on 4 structures in our DFT code, with a search for lower electronic states (172 atoms): 188 s on one H100.", "r²SCAN+rVV10 force constants by finite differences in our DFT code, 5 runs (159 to 172 atoms): 377 to 1,966 s each on 16 vCPUs (AMD EPYC, Intel Xeon).", "r²SCAN+rVV10 force constants by finite differences in our DFT code, 2 runs (2 to 13 atoms): 62 to 668 s each on 8 vCPUs (Intel Xeon)."]}